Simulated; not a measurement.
{"material": "amorphous SiO₂/largely crystalline HfO₂ with an oxide layer of 75% Y and 25% Ga", "family": "dipole layers between amorphous silica and largely crystalline hafnia", "design": {"dopant": "Ga", "codopant": "Y", "share": 75}, "added_cations_1e14_per_cm2": {"Ga": 1.81, "Y": 5.44}, "method": "Learned potentials made this structure. NEP89 quenched the two films, and PET-MAD relaxed them, and then, with every mass set to 25 u, melted the middle of the stack at 5000 K, held it at 3200 K for 4.5 ps, cooled it to 1400 K in 9 ps and then to 100 K, and relaxed it. r²SCAN at 500 eV (PAW, Γ point, dipole correction) then relaxed it for up to 12 steps, towards 0.12 eV/Å. Atoms tagged 0 stayed where the potentials put them, and those tagged 2 moved as one body. The undoped stacks' and crystalline oxides' values were calculated beforehand in the DFT code, with the same PAW files. A threshold shift is the vacuum step of a blank, which is the same stack with a layer of HfO₂, less this stack's.", "check_against_measurements": "This method missed its check: for six elements, differences between mean shifts were 0.32 V off, where 0.25 was allowed and predicting no change gives 0.44. That supports a large change's direction, and not its size. The other quantities are unchecked. No measured shift was compared for Ga. Measured with Y alone, in other stacks: −0.14 V for 0.1 nm of its oxide, and −0.22 V for 0.7 nm (Zheng et al., IEEE Transactions on Electron Devices, 2022).", "limits": "There is no silicon channel, gate metal or fixed charge, and the layer was put at the interface by hand. The potentials have no explicit long-range electrostatics. PET-MAD's energies favour large dipoles more than r²SCAN's do, so it probably exaggerates differences between layers. The slab's free faces can set its gap. The melt's height is fixed by an assumed volume for each oxide, which the added thickness mostly repeats.", "note": "This is one small glass. Its step scatters from glass to glass by 0.6 to 1.2 V, depending on the layer, so only the mean of many is a prediction. A state's shares are as the DFT code divides it among the atoms, and another division would give other shares.", "zero_of_the_shifts": "The blank only adds HfO₂ to HfO₂, which should shift nothing, yet its vacuum step lies 0.26 ± 0.05 V from that of the stack with no layer, for an unknown cause. So the zero of these shifts is unsure by about that much, and those from the blank were mostly more negative than the measured ones. This layer's mean shift is negative from the blank and positive from the stack with no layer, so the calculation doesn't show which way it moves a threshold.", "threshold_shift_of_all_cells_V": {"mean": -0.229, "standard_error": 0.067, "cells": 128, "mean_from_the_stack_with_no_layer": 0.036}, "r2SCAN": {"vacuum_step_hafnia_less_silica_eV": -0.687, "slab_gap_eV": 3.923, "highest_filled_state_shares": {"Si": 0.0, "O": 0.94, "Hf": 0.04, "Y": 0.02, "Ga": 0.0}, "lowest_empty_state_shares": {"Si": 0.1, "O": 0.62, "Hf": 0.03, "Y": 0.13, "Ga": 0.13}, "threshold_shift_V": -1.226, "largest_force_left_eV_per_angstrom": 0.092, "dopants": {"Ga": {"effective_coordination_number": 3.93, "oxygen_bond_angstrom": 1.844, "share_of_its_oxygens_on_Si": 0.71, "share_of_its_oxygens_on_Hf": 0.14}, "Y": {"effective_coordination_number": 4.95, "oxygen_bond_angstrom": 2.256, "share_of_its_oxygens_on_Si": 0.56, "share_of_its_oxygens_on_Hf": 0.52}}, "Si_O_Si_bridges": 40, "oxygens_on_one_Si": 16, "O_O_bonds": 0}, "structure_from_the_learned_potentials": {"cell_angstrom": [10.5, 10.5, 29.0], "elements": "Si Si O O O O Si Si O Si Si Si O O Si O O O O O Si Si Si O Si Si O O Si Si O Si O O O O O Si Si O O O O O O O O O O O Si O Si O O O Si O O O Si O O O O O O O O Si Si O O O O O O O O Hf Hf O Hf Hf O O Hf O O Hf Hf O O O Hf O O O O O O O Hf O O Hf Hf Hf Hf O O Hf Hf O O O Hf Hf O O O O O O Hf O O Hf Hf O O O O Hf O O Hf O O O Hf O Hf O O Y Y O O Y Ga O Ga O Y O Y O O O Y O O O", "tags": "01010001011101111101010101100000111011110001101110110101101000011001101012222211222222211221121212121111111222211221222111212212121221111122111111111111111111111111", "positions_angstrom": [[0.085, 1.847, 6.258], [1.085, 8.249, 9.371], [5.733, 1.923, 8.92], [0.812, 5.117, 11.786], [9.48, 2.924, 5.626], [9.494, 8.159, 6.198], [8.336, 3.964, 6.253], [2.929, 8.585, 12.043], [6.788, 7.422, 5.968], [3.144, 2.642, 11.106], [5.619, 1.414, 10.494], [4.198, 7.126, 15.626], [6.843, 3.628, 5.679], [2.474, 7.066, 12.464], [5.651, 7.652, 10.981], [4.005, 1.224, 10.877], [5.685, 6.284, 11.828], [1.548, 2.581, 11.29], [8.656, 5.58, 6.149], [9.165, 0.008, 11.394], [0.212, 9.227, 6.549], [0.231, 3.611, 11.417], [4.4, 2.756, 8.525], [9.775, 3.16, 12.624], [8.275, 7.118, 6.629], [8.48, 8.109, 9.566], [1.814, 8.899, 10.732], [4.267, 8.167, 5.186], [3.259, 9.254, 5.936], [3.869, 7.798, 8.305], [1.657, 8.867, 5.825], [5.261, 3.991, 5.94], [5.201, 10.139, 15.555], [7.297, 7.911, 10.704], [2.34, 9.734, 13.043], [4.216, 2.88, 5.315], [7.492, 0.913, 14.73], [5.878, 1.071, 15.25], [8.654, 10.177, 14.778], [3.577, 3.437, 9.752], [1.594, 2.156, 5.708], [10.28, 0.24, 6.062], [2.362, 7.375, 8.733], [4.911, 7.75, 9.541], [0.79, 1.214, 17.842], [8.092, 7.309, 8.25], [8.381, 1.676, 9.47], [4.54, 8.634, 11.809], [3.776, 3.339, 12.449], [3.715, 9.208, 7.507], [5.26, 2.875, 12.947], [8.41, 9.64, 9.068], [5.203, 6.975, 5.865], [5.54, 6.846, 14.761], [8.313, 3.641, 7.834], [6.116, 2.513, 11.601], [8.171, 0.27, 10.194], [0.012, 2.103, 7.859], [10.088, 7.771, 10.034], [4.516, 6.73, 7.305], [3.172, 1.799, 5.986], [5.078, 5.465, 5.24], [3.427, 1.845, 7.596], [0.034, 7.333, 13.267], [10.022, 3.614, 9.945], [3.462, 0.288, 5.429], [4.916, 3.97, 7.552], [8.316, 4.242, 18.148], [6.588, 0.151, 10.648], [9.313, 2.744, 8.727], [1.213, 6.145, 12.99], [0.502, 9.185, 8.167], [1.118, 9.567, 16.263], [4.326, 4.29, 22.001], [1.849, 2.534, 23.759], [4.658, 6.039, 23.813], [9.908, 2.532, 23.813], [1.85, 6.037, 23.759], [3.339, 5.875, 16.254], [9.378, 6.076, 18.264], [3.215, 9.536, 22.286], [7.098, 9.538, 23.757], [5.803, 7.785, 23.387], [0.552, 4.282, 23.388], [4.326, 0.787, 22.002], [1.798, 7.787, 21.8], [0.551, 7.783, 23.387], [2.945, 5.913, 20.087], [6.393, 9.686, 18.09], [0.554, 0.783, 23.389], [8.466, 9.535, 22.286], [2.901, 4.1, 18.029], [5.414, 4.575, 18.421], [9.578, 0.784, 22.001], [4.306, 2.516, 17.849], [7.048, 7.783, 21.8], [2.915, 9.494, 20.182], [1.849, 9.535, 23.759], [0.517, 9.8, 19.618], [7.1, 6.038, 23.76], [3.571, 0.6, 18.262], [8.727, 9.699, 16.319], [6.961, 4.048, 19.637], [4.86, 7.691, 17.03], [5.834, 2.21, 19.242], [1.339, 7.905, 19.744], [1.578, 4.32, 19.673], [3.215, 6.039, 22.286], [5.801, 0.786, 23.388], [4.657, 9.536, 23.812], [7.096, 2.535, 23.758], [4.421, 9.23, 18.783], [10.206, 9.994, 17.727], [9.909, 6.033, 23.811], [1.798, 4.286, 21.803], [5.152, 7.299, 19.432], [8.465, 2.533, 22.287], [8.466, 6.034, 22.285], [4.655, 2.539, 23.814], [8.297, 9.476, 20.167], [0.419, 4.569, 17.864], [0.309, 6.082, 19.85], [9.576, 4.282, 22.002], [8.209, 2.51, 20.148], [3.216, 2.538, 22.286], [7.048, 0.785, 21.801], [2.991, 2.145, 16.074], [5.8, 4.287, 23.389], [9.681, 2.645, 18.153], [7.046, 4.287, 21.803], [8.001, 6.026, 20.075], [1.798, 0.788, 21.801], [9.577, 7.785, 21.998], [7.023, 7.956, 19.713], [8.088, 5.592, 13.918], [8.686, 0.904, 18.218], [7.094, 0.618, 19.623], [3.008, 2.584, 20.103], [4.327, 7.788, 21.999], [9.908, 9.533, 23.812], [1.866, 0.925, 19.626], [10.483, 7.896, 18.109], [4.023, 6.007, 18.337], [5.63, 9.689, 20.296], [2.635, 7.753, 18.208], [2.86, 10.474, 15.25], [1.617, 3.834, 16.062], [0.431, 2.652, 19.794], [7.756, 7.308, 17.904], [6.808, 8.478, 16.321], [6.307, 5.78, 13.443], [1.394, 5.432, 14.421], [9.099, 6.999, 14.445], [6.132, 3.95, 13.769], [1.325, 7.409, 16.279], [5.072, 1.574, 13.903], [0.115, 9.503, 12.455], [8.15, 8.682, 14.18], [5.768, 2.136, 16.445], [9.741, 6.524, 16.085], [8.603, 3.292, 14.341], [9.918, 2.964, 16.018], [9.986, 0.203, 14.113], [3.124, 8.188, 15.102]]}, "structure_after_r2SCAN": {"cell_angstrom": [10.5, 10.5, 29.0], "elements": "Si Si O O O O Si Si O Si Si Si O O Si O O O O O Si Si Si O Si Si O O Si Si O Si O O O O O Si Si O O O O O O O O O O O Si O Si O O O Si O O O Si O O O O O O O O Si Si O O O O O O O O Hf Hf O Hf Hf O O Hf O O Hf Hf O O O Hf O O O O O O O Hf O O Hf Hf Hf Hf O O Hf Hf O O O Hf Hf O O O O O O Hf O O Hf Hf O O O O Hf O O Hf O O O Hf O Hf O O Y Y O O Y Ga O Ga O Y O Y O O O Y O O O", "tags": "01010001011101111101010101100000111011110001101110110101101000011001101012222211222222211221121212121111111222211221222111212212121221111122111111111111111111111111", "positions_angstrom": [[0.085, 1.847, 6.258], [1.118, 8.268, 9.359], [5.733, 1.923, 8.92], [0.989, 5.086, 11.6], [9.48, 2.924, 5.626], [9.494, 8.159, 6.198], [8.336, 3.964, 6.253], [3.062, 8.605, 11.957], [6.788, 7.422, 5.968], [3.181, 2.595, 11.101], [5.654, 1.409, 10.477], [4.421, 7.07, 15.345], [6.843, 3.628, 5.679], [2.654, 7.045, 12.241], [5.719, 7.659, 10.912], [4.049, 1.189, 10.872], [5.742, 6.226, 11.636], [1.585, 2.508, 11.246], [8.656, 5.58, 6.149], [9.223, -0.002, 11.355], [0.212, 9.227, 6.549], [0.325, 3.602, 11.331], [4.4, 2.756, 8.525], [9.884, 3.203, 12.556], [8.275, 7.118, 6.629], [8.525, 8.129, 9.546], [1.9, 8.955, 10.66], [4.267, 8.167, 5.186], [3.259, 9.254, 5.936], [3.869, 7.798, 8.305], [1.657, 8.867, 5.825], [5.261, 3.991, 5.94], [5.411, 10.049, 15.356], [7.353, 7.951, 10.684], [2.467, 9.74, 12.949], [4.216, 2.88, 5.315], [7.686, 0.833, 14.535], [6.083, 0.981, 15.065], [8.872, 10.139, 14.57], [3.596, 3.422, 9.762], [1.594, 2.156, 5.708], [10.28, 0.24, 6.062], [2.362, 7.375, 8.733], [4.947, 7.806, 9.495], [1.017, 1.102, 17.55], [8.092, 7.309, 8.25], [8.39, 1.688, 9.478], [4.677, 8.659, 11.77], [3.804, 3.28, 12.455], [3.715, 9.208, 7.507], [5.331, 2.873, 12.882], [8.44, 9.655, 9.037], [5.203, 6.975, 5.865], [5.783, 6.87, 14.487], [8.313, 3.641, 7.834], [6.144, 2.581, 11.497], [8.205, 0.27, 10.185], [0.012, 2.103, 7.859], [10.129, 7.79, 10.025], [4.516, 6.73, 7.305], [3.172, 1.799, 5.986], [5.078, 5.465, 5.24], [3.427, 1.845, 7.596], [0.257, 7.295, 13.073], [10.064, 3.623, 9.894], [3.462, 0.288, 5.429], [4.916, 3.97, 7.552], [8.532, 4.131, 17.814], [6.63, 0.158, 10.65], [9.313, 2.744, 8.727], [1.417, 6.114, 12.786], [0.502, 9.185, 8.167], [1.307, 9.438, 16.025], [4.619, 4.188, 21.672], [2.143, 2.433, 23.429], [4.952, 5.938, 23.483], [10.202, 2.43, 23.484], [2.143, 5.935, 23.43], [3.619, 5.777, 15.941], [9.598, 5.97, 17.973], [3.509, 9.434, 21.956], [7.392, 9.436, 23.428], [6.097, 7.684, 23.058], [0.845, 4.18, 23.059], [4.619, 0.686, 21.672], [2.091, 7.685, 21.471], [0.844, 7.681, 23.058], [3.209, 5.818, 19.777], [6.658, 9.57, 17.8], [0.848, 0.681, 23.059], [8.76, 9.434, 21.956], [3.12, 4.047, 17.725], [5.637, 4.452, 18.143], [9.872, 0.682, 21.671], [4.522, 2.458, 17.643], [7.342, 7.681, 21.471], [3.184, 9.383, 19.86], [2.143, 9.433, 23.429], [0.788, 9.697, 19.332], [7.393, 5.936, 23.431], [3.8, 0.474, 17.917], [8.934, 9.57, 16.076], [7.214, 3.938, 19.323], [5.081, 7.617, 16.756], [6.095, 2.109, 18.983], [1.586, 7.789, 19.444], [1.821, 4.248, 19.366], [3.508, 5.937, 21.957], [6.094, 0.684, 23.059], [4.951, 9.434, 23.483], [7.389, 2.433, 23.428], [4.679, 9.132, 18.472], [10.416, 9.883, 17.48], [10.202, 5.932, 23.481], [2.092, 4.184, 21.473], [5.399, 7.199, 19.127], [8.758, 2.431, 21.957], [8.759, 5.932, 21.956], [4.949, 2.437, 23.484], [8.573, 9.372, 19.823], [0.639, 4.476, 17.591], [0.556, 5.974, 19.569], [9.869, 4.18, 21.672], [8.5, 2.422, 19.812], [3.509, 2.436, 21.956], [7.341, 0.683, 21.472], [3.243, 2.097, 15.837], [6.094, 4.185, 23.06], [9.931, 2.546, 17.909], [7.339, 4.185, 21.473], [8.269, 5.918, 19.751], [2.092, 0.686, 21.471], [9.87, 7.683, 21.669], [7.265, 7.858, 19.396], [8.246, 5.549, 13.658], [8.921, 0.818, 17.907], [7.351, 0.516, 19.307], [3.32, 2.466, 19.724], [4.62, 7.686, 21.67], [10.202, 9.431, 23.483], [2.128, 0.806, 19.305], [10.688, 7.783, 17.844], [4.276, 5.92, 18.026], [5.895, 9.582, 19.987], [2.847, 7.619, 17.892], [3.06, 10.427, 15.139], [1.852, 3.746, 15.785], [0.725, 2.548, 19.513], [7.96, 7.176, 17.58], [7.031, 8.374, 16.025], [6.47, 5.726, 13.205], [1.62, 5.395, 14.204], [9.292, 6.932, 14.178], [6.184, 3.961, 13.694], [1.538, 7.295, 15.996], [5.262, 1.508, 13.744], [0.242, 9.501, 12.344], [8.443, 8.662, 13.871], [6.022, 2.051, 16.252], [9.935, 6.415, 15.801], [8.738, 3.279, 14.272], [10.156, 2.886, 15.786], [10.212, 0.233, 13.988], [3.331, 8.116, 14.844]]}, "run_times": ["melt and quench of 2 cells with the learned potential PET-MAD, 64 runs (164 atoms): 2,831 to 5,038 s each on 4 vCPUs (AMD EPYC, Intel Xeon).", "r²SCAN relaxation, 128 runs (164 atoms): 103 to 878 s each on 16 vCPUs (AMD EPYC, Intel Xeon).", "HSE06 single point, 4 runs (164 atoms): 434 to 702 s each on 16 vCPUs (AMD EPYC, Intel Xeon)."]}